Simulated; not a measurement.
{"formula": "La2OS2", "space_group": "Pnma", "property": "lattice thermal conductivity", "of": {"temperature_K": 300}, "method": {"name": "the phonons' Boltzmann equation with three-phonon, four-phonon and isotope scattering, and wave-like tunnelling between branches, on forces from r²SCAN", "program": "The DFT code, phono3py 4.13 and FourPhonon 1.3, with our own scripts for the force constants", "known_error": "In our test of r²SCAN near 300 K on 44 crystals that are bonded in three dimensions, it lay typically 13% above single crystals' measured values and 50% above polycrystals', and one in ten was off by a factor of 2."}, "notes": ["The crystal is taken as perfectly ordered, and any mixing of its elements on one kind of site, as in a solid solution, would usually lower the conductivity, and greatly if their masses differ widely.", "The conductivity is a mean over directions, for the perfect lattice as it is at 0 K, whether or not that survives to this temperature.", "The force constants were fitted to the forces in 70 randomly displaced supercells, with Born charges found by perturbation theory with r²SCAN.", "The strongest bonds set the cubic forces' share, which says little of a loosely held atom.", "The carriers' medians are weighted by the heat that each mode carries, and that of the free path needn't be the product of the other two. These medians follow whichever modes still carry the heat, so more scattering can raise them.", "The carriers' speed along a direction is only its part that way, and the figures that name no direction are of the mean.", "Branches are counted from the lowest at each wavevector.", "The phonons' mesh has 405 wavevectors, and a listed mode's share of the heat is that of all its equivalent wavevectors together. The modes nearest Γ also stand for the longer waves that the mesh misses, so their shares, and those of the lowest frequencies, depend on the mesh.", "Tunnelling between branches is in the conductivity, and is left out of the shares of the heat and of the medians.", "An element's sites are numbered in the order in which the structure lists them.", "Wavevectors q are in the reciprocal axes of the conventional cell.", "The remaining notes are on the crystal's structure and ground state.", "The gap in r²SCAN is typically 20 to 30% too narrow, by our tests."], "caution": "The crystal's structure or ground state is in some doubt; see the notes after the results.", "structure": {"cell": {"a": 15.997, "b": 4.084, "c": 7.143}, "sites": [["La", "4c", 0.039, 0.25, 0.2082], ["La", "4c", 0.1727, 0.25, 0.7582], ["O", "4c", 0.0329, 0.25, 0.8665], ["S", "4c", 0.3261, 0.25, 0.5415], ["S", "4c", 0.3936, 0.25, 0.0137]], "relaxed_in": "r²SCAN", "starting_structure": "a calculated one from the Materials Project"}, "values": {"conductivity_W_per_m_K": 3.1, "conductivity_by_axis_W_per_m_K": {"a": 1.5, "b": 5.0, "c": 2.8}, "isotopically_pure_conductivity_W_per_m_K": 3.1, "conductivity_in_100_nm_grains_W_per_m_K": 2.1, "conductivity_by_axis_within_one_100_nm_grain_W_per_m_K": {"a": 0.94, "b": 3.7, "c": 1.6}, "frequency_below_which_heat_is_carried_in_100_nm_grains_cm-1": {"50%": 58, "90%": 151}, "percent_of_heat_by_the_lowest_three_branches_in_100_nm_grains": 38, "lattice_thermal_diffusivity_mm2_per_s": 1.9, "isochoric_heat_capacity_MJ_per_m3_K": 1.62, "heat_carriers": {"median_free_path_nm": 29, "median_speed_km_per_s": 2.2, "median_lifetime_ps": 13, "percent_of_heat_capacity_that_carries_half_the_heat": 0.97}, "heat_carriers_along_the_best_direction": {"median_speed_km_per_s": 1.7, "median_lifetime_ps": 8.0, "percent_of_heat_capacity_that_carries_half_the_heat": 1.7}, "heat_carriers_along_the_worst_direction": {"median_speed_km_per_s": 1.5, "median_lifetime_ps": 24, "percent_of_heat_capacity_that_carries_half_the_heat": 0.14}, "frequency_below_which_heat_is_carried_cm-1": {"50%": 42, "90%": 114}, "percent_of_heat_by_frequency_cm-1": {"0 to 20": 13, "20 to 40": 34, "40 to 60": 19, "60 to 80": 11, "80 to 100": 9, "100 to 120": 5, "120 to 140": 2, "140 to 160": 0, "160 to 180": 1, "180 to 200": 1, "over 200": 5}, "percent_of_heat_by_branch": {"1": 14, "2": 22, "3": 17, "4": 6, "5": 10, "6": 4, "7 to 60": 27}, "modes_that_carry_the_most_heat": [{"branch": 3, "at": "q = (0, 0, 1/9)", "equivalent_wavevectors": 2, "frequency_cm-1": 26, "speed_km_per_s": 4.8, "lifetime_ps": 87, "percent_of_heat": 4.8}, {"branch": 2, "at": "q = (0, 1/15, 1/9)", "equivalent_wavevectors": 4, "frequency_cm-1": 22, "speed_km_per_s": 2.8, "lifetime_ps": 110, "percent_of_heat": 3.8}, {"branch": 3, "at": "q = (0, 1/15, 0)", "equivalent_wavevectors": 2, "frequency_cm-1": 28, "speed_km_per_s": 5.1, "lifetime_ps": 51, "percent_of_heat": 3.3}, {"branch": 2, "at": "q = (1/3, 1/15, 1/9)", "equivalent_wavevectors": 8, "frequency_cm-1": 26, "speed_km_per_s": 2.6, "lifetime_ps": 52, "percent_of_heat": 3.1}, {"branch": 2, "at": "q = (0, 1/15, 0)", "equivalent_wavevectors": 2, "frequency_cm-1": 12, "speed_km_per_s": 2.4, "lifetime_ps": 160, "percent_of_heat": 2.2}, {"branch": 2, "at": "q = (0, 0, 1/9)", "equivalent_wavevectors": 2, "frequency_cm-1": 13, "speed_km_per_s": 2.4, "lifetime_ps": 170, "percent_of_heat": 2.2}, {"branch": 1, "at": "q = (1/3, 0, 0)", "equivalent_wavevectors": 2, "frequency_cm-1": 14, "speed_km_per_s": 2.0, "lifetime_ps": 140, "percent_of_heat": 2.0}, {"branch": 2, "at": "q = (1/3, 0, 0)", "equivalent_wavevectors": 2, "frequency_cm-1": 16, "speed_km_per_s": 2.3, "lifetime_ps": 99, "percent_of_heat": 1.9}], "heat_capacity_weighted_anharmonic_linewidth_percent_of_frequency": 2.0, "cubic_forces_at_classical_thermal_displacements_percent_of_harmonic": 16, "four_phonon_percent_of_heat_carrying_phonons_scattering": 5, "tunnelling_percent_of_conductivity": 5}, "ground_state": {"method": "r²SCAN", "program": "dft", "energy_above_hull_meV_per_atom": 8, "magnetic_order": "none"}, "notes_on_the_results": {"notes": ["The conductivity would be 5% higher without four-phonon scattering, and 2% lower in the relaxation-time approximation.", "Our own correction for the longest sound waves, which phono3py's mesh samples poorly, gives 12% of the conductivity.", "The grains' walls are taken to scatter every phonon. The conductivity in grains includes 0.17 W/(m K) of tunnelling, which was calculated again with the walls' scattering added to the modes' widths. The values by axis within one grain include tunnelling.", "Tunnelling isn't calculated again for the mean values without four-phonon scattering and with one isotope of each element, but is held at 0.16 W/(m K).", "By the fitted force constants, the lowest optical mode at Γ is 31 cm⁻¹, moving the atoms mostly along b, with 81% of its kinetic energy on La (45% on La1 and 36% on La2) and 15% on S; and the lowest mode of the waves that double the cell, at q = (1/2, 0, 0), is 21 cm⁻¹, moving the atoms mostly along b, with 79% of its kinetic energy on La (41% on La1 and 38% on La2) and 17% on S. Under 40 cm⁻¹ the fit can be off by tens of cm⁻¹, and can hide a weak instability. A mode can be low because its atoms are heavy, so these shares needn't show which atom is held most loosely.", "A separate calculation of its harmonic spectrum, by frozen waves, found no imaginary mode at its own wavevectors.", "The remaining notes are on the crystal's structure and ground state.", "The crystal lies 8 meV per atom above another structure of this formula, one from the Materials Project in space group P2_1/c."]}, "run_times": {"this_property": ["Drawing of randomly displaced supercells: 2 s on 4 vCPUs (Intel Xeon).", "r²SCAN single point, 72 runs: from 10 s (60 atoms, 3 k-points) to 31 s (100 atoms, 4 k-points) on 16 vCPUs, summing to 20 min.", "r²SCAN single point, 2 runs (60 atoms, 2 k-points): 19 to 20 s each on 4 vCPUs (AMD EPYC).", "r²SCAN DFPT permittivity and Born charges with their ground state (20 atoms, 36 k-points, further k-points of its own for the field's response): 28 s on 16 vCPUs (AMD EPYC).", "phono3py and FourPhonon, phonon Boltzmann transport with three-phonon scattering and randomly sampled four-phonon processes, after a fit of force constants to given forces (20 atoms, 405 three-phonon q-points): 5.7 min on 16 vCPUs (AMD EPYC).", "Together these used 7.0 vCPU-hours."]}}